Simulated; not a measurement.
{"film": "CuAl2", "face": "θ-CuAl₂(001)", "precursor": "Cu(hfac)2", "co_reactants": ["AlI3", "H2"], "abbreviations": {"Hhfac": "hexafluoroacetylacetone (enol), C5H2O2F6", "hfac": "hexafluoroacetylacetonate, C5HO2F6"}, "about": "A calculated cycle of thermal atomic layer deposition (ALD), in growth on one face of the film itself, so it says nothing of nucleation on another material. Its values are calculated, and use a measurement only where they say so. The precursor and the process may never have been tried, and volatility wasn't calculated. * marks an adsorbed species, (g) a gas and (s) a solid. Formulas show which atoms are joined, and no multiple bonds.", "caveat": "In rev-vdW-DF2's tests of this slab with Cl, CO and an adatom, a finer k-mesh than the energies' moved an energy of adsorption by up to 0.07 eV (5.8%), a wider cell (where the site was the same) by 0.02 eV (1.8%), and more held layers by 0.10 eV (8.0%), where the percentages are of those energies' mean size. The film is taken to be this form of the crystal, though it may grow in another, or be amorphous.", "series": ["Thermal ALD on θ-CuAl₂(001) with AlI3 and then H2, in which the metal's precursor changes", "Thermal ALD on θ-CuAl₂(001) from Cu(hfac)2, in which the co-reactant changes", "Thermal ALD from Cu(hfac)2 and AlI3 and then H2, in which the film or its face changes"], "conditions": "Cu(hfac)2 at 10 Pa for 2 s, then AlI3 at 100 Pa for 10 s, then H2 at 100 Pa for 10 s, each followed by 5 s in vacuum. Single AlI3 units are in equilibrium with larger molecules, which are taken to land as such units with no barrier.", "method": {"slab": "The slab was cut from the crystal at rev-vdW-DF2's lattice (a = 6.044, c = 4.870 Å), and is 7.1 Å thick, with its lowest 55% of atoms held and Al outermost. In rev-vdW-DF2 it had the lowest surface energy of 29 endings of 9 low-index faces that aren't polar, each in its smallest cell, at chemical potentials midway between those of the film's equilibria with its two neighbouring solids.", "dft": "Plane-wave PAW DFT in our DFT code. Each adsorbed fragment and each step was calculated alone on a slab about 11 to 14 Å wide. Learned potentials proposed poses and paths, and rev-vdW-DF2 gave the structures and the adsorbates' harmonic vibrations. r²SCAN+rVV10, optB88-vdW and RPBE are single points on those. optB88-vdW is close kin to rev-vdW-DF2, so their agreement shows little. RPBE has no dispersion, and can leave a molecule unbound on those structures, which acts as a false barrier to its landing, so its kinetics means little for bulky precursors.", "network": "The steps were listed by rule: the loss of each ligand, the scissions of small fragments, chosen transfers of H and of ligands, and the ways to volatile products. A step outside that list may be faster. A metal complex or silane that any of our cycles doses is taken only in the pose in which it lands, even where a step makes it on the face. Some have a form that is lower by 0.2 to about 2 eV, so such a step can be far too slow. A larger ligand breaks down only by the one or two routes that a rough search with the learned potential PET-MAD found easiest, and takes H in one order. That choice matters: for one Ru precursor, adding other cycles' carbon fragments cut the growth 7 to 600 times, and the precursor's own deposition thousands of times. The co-reactant by itself runs on all this cycle's steps, which depend on the precursor's ligands, so its own deposit, and whether growth counts as self-limited, can differ greatly between cycles on one face.", "rates": "Harmonic transition-state theory, on the adsorbates' own modes less a saddle's lowest, with those under 50 cm⁻¹ raised to that, and ideal gases with their full entropy. There's no tunnelling, and equivalent paths count once. Diffusion and a molecule's landing in its adsorbed state are assumed to have no barrier. An atom joins or leaves a solid, with no barrier, as a bare adatom. On a flat face a lone one usually lies well above the solid, so the last ligand may leave more easily at a real step or island. A metal atom can also do so with one of the face's O, as at a kink, and in a further run with one halogen. Either can give etching, which may or may not be real. Where DFT's layers of a compound film's own elements, or of Al or Zn, gather into islands, atoms also pass straight between those and the solids, which can speed etching as well as growth, though a step's values are a lone adatom's. Other atoms first have to leave theirs.", "simulation": "Our own mean-field rate equations, with 15 sites a nm² and nothing fitted to measurements, ran from the clean face for up to 100 cycles. Residues can go on building up for thousands, so even a growth that isn't marked as still changing may later fall, or stop. By-products never return, one with a metal, Si or B but no C or H leaves no faster than its vapour pressure in that functional allows (where it isn't also a reactant, and the calculated solids and 100 Pa of O2 can make it up; RPBE's is often many powers of ten above the others', and can give false etching), and the face keeps its structure. In a cycle, residues stay on top and block the face, and a solid that their chemical potentials favour is only noted. The precursor was also run by itself, on the steps that all its cycles on this face share, and once more with its metal's carbides, nitrides, oxides and phosphides free to grow and one atomic layer of the film within reach. Any carbon of its own can also become graphite, with no barrier, in a third such run, and in no other. In those three its own O, and its N except on a nitride, are crowded as its other fragments are. No other solid has a surface of its own, so the model can miss the growth of an oxide that ends a real window. The cycles ended sooner only where they repeated exactly, or were very slow to integrate. Any others are marked as still changing if their deposit varied by over 5% plus 0.005 atoms a nm² in the last 30, unless they swing. A swing's mean can depend on the time steps. The metal and each calculated compound of the film's two elements can grow, with no barrier to nucleation or to mixing, though a bare metal atom reaches a compound only through its pure solid, and one atomic layer of the earlier film can react in each cycle, or in the whole of a reactant's run by itself. Many windows rest on that depth. Bare foreign adatoms that are under 1e-20 a site name no solid, unless the face also holds islands of them, or bare carbon chains.", "crowding": "A fragment's binding weakens as in DFT's layers of it, or of one with the same two or more atoms other than H, and steeply beyond the densest, which a small cell can make too sharp for a large ligand. Any other, and NH3, is raised by the layer's spreading pressure times its van der Waals footprint, and if it's volatile by at most its binding. Any attraction in DFT's layers is left out, unless single atoms gather into islands. A gas with a calculated vapour pressure counts as volatile above 1e-4 Pa, a sharp switch that can itself start or stop the growth. Only this cycle's own layers lend their curves, so another cycle on this face may crowd the same fragment differently. A molecule that may lie on top of the layer takes almost no room, so one that evaporates slowly can pile up past a layer. A metal complex's saddle is raised as its reactants are, and any other by the mean of its two sides. There are no hydrogen bonds between unlike species, so NH3 and H2O are hindered too much. In 5678 of our rev-vdW-DF2 calculations of a fragment or a saddle in a layer of another, made after this rule was chosen, the mean rise was 0.52 eV, and 0.80 eV by this rule, whose mean error was 0.50 eV (77% of the rises' mean size). 40% of those layers were of O, CO, Cl or F, and 75% on pure metals. A full layer can jam, since a step's products need their whole size in it, which can give a false lack of growth. Growth can be very sensitive to those sizes: making one residue 7% smaller cut one cycle's a hundredfold, and giving fragments that differ only in H their own sizes, in place of one, moved some onsets by over 200 K, in several functionals alike. The model also assumes that H crowds only H, that bare metal atoms crowd only each other, that a co-reactant's own O, N, halogen, Si, B, Al or Zn species crowd only each other (but for O beside a halide or oxide precursor), and that all the rest crowd each other. In DFT's layers those groups do crowd each other. The assumption stands in for a real layer's defects and for reactions on top of it, so the groups' amounts can add up to more than a real face holds. One further run has a single group. Where a layer was calculated in two cells, and its lone fragment binds more strongly in the wider one than in the narrower, that gain is left out, as is any smaller repulsion."}, "checks_against_measurements": ["This model missed our pass mark against published processes (70% of each outcome right, and temperatures within 50 K, better than guessing their median and 75% in order). So did an earlier version, whose cases guided its changes. It ran at its own doses, on flat faces, and is fitted to no case, but wasn't built blind to any. Growth counted, self-limited or not, at any temperature that the paper tried, unless one foreign solid stayed favoured. The figures are rev-vdW-DF2's. Its new cases are too few for a pass. Of 6 processes that grew the metal, it grew it in 3, but all of those are just old cases with one more dose. In 6 that grew an oxide or a nitride, it grew no metal, but nothing else either. For 7 precursors, its temperatures of decomposition were a mean 219 K from the published ones (42% of the absolute temperature; +162 K with its sign), or 120 K (23%; +40 K) if their carbon can become graphite, against 85 K for guessing their median. Many of the published ones are only upper bounds, and one is disputed. On the old cases, which are no test of the changes, it grew the metal in 19 of the 24 that did (RPBE in 4, and rev-vdW-DF2 in 2 if every adsorbate crowds every other), and wrongly in 3 of the 11 that didn't. It was off by 78 K (16%; +58 K) in 18 lowest reported temperatures of growth, against 47 K for guessing, and by 267 K (50%; +255 K) in 8 of decomposition, or 126 K (24%; +37 K) with graphite, against 86 K. Temperatures outside 50 to 650 °C count as those ends, and without graphite 9 of the 15 precursors didn't decompose below 650 °C. Most of the processes that grew the metal burn the ligands of Ru, Rh or Ir, and none confirms the model's growth from a chloride, or of a silicide or an aluminide.", "Against the tabulated enthalpies of 26 whole reactions of 12 precursors (halides, carbonyls and RuO₄), for each molecule of precursor, the mean absolute error was 1.57 eV (47% of the mean size) in rev-vdW-DF2, 1.59 (47%) in r²SCAN+rVV10, 1.94 (57%) in optB88-vdW and 1.76 (52%) in RPBE. Every one was too far uphill in every method, so the methods' spread doesn't show this error. VASP repeated three of them in all but RPBE, and was a further 0.05 to 0.36 eV uphill (2% to 13% of the error). In rev-vdW-DF2, 93 differences between them of over 0.3 eV (5.1 on average) were 15% off, and 95% had the right sign. So rev-vdW-DF2 missed our pass mark (0.5 eV and 15%). For 3 that burn two precursors' ligands, the mean absolute error was 5.53 eV (8.9% of the mean size) in rev-vdW-DF2, 4.46 (7.1%) in r²SCAN+rVV10, 5.67 (9.1%) in optB88-vdW and 4.88 (7.8%) in RPBE. So rev-vdW-DF2 missed our pass mark (the same).", "Against 15 barriers of small molecules on Ru, Rh, Ir and NiAl, derived from measurements (three are those of functionals that match molecular beams, one of them RPBE), the mean absolute error was 0.41 eV (46% of the mean size) in rev-vdW-DF2, 0.50 (55%) in r²SCAN+rVV10, 0.35 (39%) in optB88-vdW and 0.16 (18%) in RPBE. On average rev-vdW-DF2 put the 7 from the gas 0.56 eV (77%) too low, the 5 splittings on the surface 0.29 eV (31%) too low and the 3 recombinations 0.28 eV (22%) too high. In rev-vdW-DF2, 29 differences between them of over 0.2 eV (0.87 on average) were 58% off, and 86% had the right sign. So rev-vdW-DF2 missed our pass mark (0.2 eV and 25%, with differences under 50% off and 85% right in sign). RPBE met it. Trends between faces are barely tested. No measured case had a halogen, a precursor or a large ligand, or was on Mo or a silicide.", "Against 9 binding energies of H, O and small molecules on Ru, Rh and Ir, derived from measurements, the mean absolute error was 0.33 eV (29% of the mean size) in rev-vdW-DF2, 0.49 (43%) in r²SCAN+rVV10, 0.33 (29%) in optB88-vdW and 0.29 (25%) in RPBE. In rev-vdW-DF2, all of them were too strong. RPBE's error is mostly that of NH₃ and two alkanes, which it binds too weakly or not at all. In rev-vdW-DF2, 7 differences between them of over 0.2 eV (0.61 on average) were 25% off, and 100% had the right sign. So rev-vdW-DF2 missed our pass mark (0.2 eV and 25%, with differences under 50% off and 85% right in sign). Trends between faces are barely tested. No measured case had a halogen, a precursor or a large ligand, or was on Mo or a compound."], "this_network": {"fragments": 92, "steps": {"with a saddle": 122, "with no saddle on their lowest proposed path": 1, "with an estimated top": 1, "dropped, since a fragment of theirs falls apart by itself": 3, "left out for want of a value": 1}, "layers": 15, "left_out": ["AlI* + H* → Al* + HI*"]}, "how_steps_are_given": "Each functional's list is the reaction energy and the barrier (electronic, in eV), and log10 of the rate constant per second at 200, 300 and 400 °C. All are for the bare face, and count from reactants that lie apart, so crowding changes them. A rate is the constant times each reactant's coverage, and a landing's is for one site at its dose's pressure. The bonds and the prefactor are rev-vdW-DF2's, and the prefactor goes with the electronic barrier at 300 °C. The lists of fastest steps rank only scissions, chosen transfers and desorption, and not additions or most other reverse steps, which may be faster.", "cycle": {"simulation": "rev-vdW-DF2's at 400 °C", "outcome": "no growth of CuAl2", "route": "A closed route for one unit of film, which doesn't run at any useful rate. It's pieced together from the commonest steps in any of that simulation's cycles, with a preference for taking up a co-reactant and for ordinary by-products.", "net": {"reaction": "Cu(hfac)2(g) + 2 [AlI3]2(g) + 4 H2(g) → CuAl2(s) + 2 Al(hfac)I2(g) + 8 HI(g)", "electronic energy, and free energy at 200, 300 and 400 °C with each gas at 1 bar, in eV": {"rev-vdW-DF2": [4.04, 1.62, 1.18, 0.74], "r²SCAN+rVV10": [4.59, 2.17, 1.73, 1.29], "optB88-vdW": [4.6, 2.18, 1.74, 1.3], "RPBE": [3.82, 1.41, 0.96, 0.53]}, "agreement": "The functionals agree on the sign at 300 °C, where they differ by up to 0.78 eV, or 56% of its mean size.", "by_other_methods": {"about": "Enthalpy at 298 K, partly from measurement. The gases and the solid's free atoms are in each method, in Gaussians, with rev-vdW-DF2's vibrations. The atoms condense by their elements' measured enthalpies of sublimation (CRC Handbook, 2000), and a compound forms from its elements in rev-vdW-DF2. It has no spin–orbit coupling, whose lowering of a heavy atom would put deposition further downhill. No rate or simulation uses it. Against the tabulated enthalpies of 12 reductions of gaseous halides and oxides by H₂, the mean absolute error was 0.46 eV (20% of the mean size) in ωB97M-V, 0.55 (23%) in ωB97M(2) and 0.35 (15%) in CCSD(T). So ωB97M-V missed our pass mark (0.5 eV and 15%). On the 26 reactions by which the slabs' methods were checked, the mean absolute error was 0.72 eV (21% of the mean size) in ωB97M-V, 0.85 (25%) in ωB97M(2) and 0.32 (9.4%) in CCSD(T). On the 3 that burn ligands, the mean absolute error was 1.68 eV (2.7% of the mean size) in ωB97M-V, 1.68 (2.7%) in ωB97M(2) and 0.32 (2.1%) in CCSD(T) (on the 1 that gave a value). No scored case had Rh or Ir.", "enthalpy_at_25_°C_eV": {"ωB97M-V": 4.39, "ωB97M(2)": 4.49}}}, "doses": [{"dose": "Cu(hfac)2", "sum": "CuAl2(s) + Cu(hfac)2(g) + 4 I* → 2 Cu(s) + 2 Al(hfac)I2(g)", "steps": [{"step": "Cu(hfac)2(g) → Cu(hfac)2*", "rev-vdW-DF2": [-6.16, 0.0, 3.6, 3.5, 3.5], "r²SCAN+rVV10": [-6.5, 0.0, 3.6, 3.5, 3.5], "optB88-vdW": [-6.59, 0.0, 3.6, 3.5, 3.5], "RPBE": [-3.28, 0.0, 3.6, 3.5, 3.5]}, {"step": "Cu(hfac)2* → Cu(hfac)* + hfac*, with no saddle by assumption", "note": "Many starts of Cu(hfac)2* fell apart as they relaxed on the learned potential PET-MAD, so the simulation lets it split and rejoin with no saddle, beside any path that has one. DFT didn't test that.", "reaction_energy_eV": {"rev-vdW-DF2": -1.25, "r²SCAN+rVV10": -0.97, "optB88-vdW": -1.3, "RPBE": -1.08}}, {"step": "Cu(hfac)* → Cu* + hfac*", "rev-vdW-DF2": [-0.27, 0.31, 8.9, 9.4, 9.8], "r²SCAN+rVV10": [-0.16, 0.53, 6.6, 7.5, 8.2], "optB88-vdW": [-0.4, 0.19, 10.2, 10.5, 10.7], "RPBE": [-0.18, 8.4, 9.0, 9.4], "bonds_at_the_saddle": "Cu–F 2.71 Å", "log10_prefactor": 12.2}, {"step": "Cu* → Cu(s)", "reaction_energy_eV": {"rev-vdW-DF2": -0.4, "r²SCAN+rVV10": -0.4, "RPBE": -0.32}}, {"step": "1/2 CuAl2(s) → 1/2 Cu(s) + Al*", "times": "2", "reaction_energy_eV": {"rev-vdW-DF2": 0.31, "r²SCAN+rVV10": 0.4, "optB88-vdW": 0.26, "RPBE": 0.27}}, {"step": "Al* + hfac* → Al(hfac)*", "times": "2", "rev-vdW-DF2": [0.67, 0.75, 4.9, 6.4, 7.5], "r²SCAN+rVV10": [0.45, 0.75, 4.9, 6.4, 7.5], "optB88-vdW": [0.78, 0.83, 4.1, 5.7, 6.9], "RPBE": [0.7, 0.77, 4.8, 6.3, 7.3], "bonds_at_the_saddle": "Al–O 2.70 Å", "log10_prefactor": 13.0}, {"step": "Al(hfac)* + I* → Al(hfac)I*", "times": "2", "rev-vdW-DF2": [-0.62, 0.02, 11.9, 12.0, 12.0], "r²SCAN+rVV10": [-0.48, 0.34, 8.6, 9.2, 9.6], "optB88-vdW": [-0.8, 0.0, 13.0, 12.8, 12.7], "RPBE": [-0.64, 0.0, 12.4, 12.4, 12.3], "bonds_at_the_saddle": "Al–I 3.01 Å", "log10_prefactor": 12.2}, {"step": "Al(hfac)I* + I* → Al(hfac)I2*", "times": "2", "rev-vdW-DF2": [0.19, 0.19, 10.6, 10.9, 11.2], "r²SCAN+rVV10": [0.28, 0.28, 10.1, 10.6, 10.9], "optB88-vdW": [0.2, 0.2, 10.3, 10.7, 11.0], "RPBE": [0.14, 0.14, 11.5, 11.9, 12.0], "bonds_at_the_saddle": "Al–I 4.37 Å", "log10_prefactor": 12.6}, {"step": "Al(hfac)I2* → Al(hfac)I2(g)", "times": "2", "rev-vdW-DF2": [3.0, 3.0, -12.5, -7.0, -3.2], "r²SCAN+rVV10": [3.09, 3.09, -13.6, -7.9, -3.9], "optB88-vdW": [3.25, 3.25, -15.2, -9.3, -5.1], "RPBE": [1.04, 1.04, 8.3, 10.2, 11.4], "log10_prefactor": 19.3}]}, {"dose": "AlI3", "sum": "2 Cu(s) + 2 [AlI3]2(g) → 2 CuAl2(s) + 12 I*", "steps": [{"step": "[AlI3]2(g) → 2 AlI3*", "times": "2", "rev-vdW-DF2": [-3.35, 0.0, 3.1, 1.4, 0.2], "r²SCAN+rVV10": [-3.14, 0.0, 4.0, 2.5, 1.1], "optB88-vdW": [-3.52, 0.0, 3.4, 1.7, 0.4], "RPBE": [-1.96, 0.0, -0.9, -1.9, -2.6]}, {"step": "AlI3* → AlI2* + I*", "times": "4", "note": "Its lowest proposed path had no saddle. Any further barrier is the height of a pose on that path over the lowest one.", "rev-vdW-DF2": [-0.12, 0.1, 12.6, 12.8, 13.0], "r²SCAN+rVV10": [-0.27, 0.19, 11.6, 12.1, 12.4], "optB88-vdW": [-0.1, 0.13, 12.2, 12.5, 12.8], "RPBE": [-0.01, 0.25, 10.9, 11.5, 11.9], "log10_prefactor": 13.7}, {"step": "AlI2* → AlI* + I*", "times": "4", "rev-vdW-DF2": [0.15, 0.27, 9.8, 10.3, 10.6], "r²SCAN+rVV10": [0.1, 0.38, 8.6, 9.3, 9.8], "optB88-vdW": [0.28, 0.34, 9.1, 9.7, 10.2], "RPBE": [0.18, 0.3, 9.5, 10.1, 10.4], "bonds_at_the_saddle": "Al–I 3.37 Å", "log10_prefactor": 12.7}, {"step": "AlI* → Al* + I*", "times": "4", "rev-vdW-DF2": [-0.23, 0.07, 11.4, 11.5, 11.6], "r²SCAN+rVV10": [0.15, 10.5, 10.8, 11.0], "optB88-vdW": [-0.2, 0.05, 11.6, 11.7, 11.8], "RPBE": [-0.2, 0.09, 11.2, 11.4, 11.5], "bonds_at_the_saddle": "Al–I 3.58 Å", "log10_prefactor": 12.1}, {"step": "4 Cu(s) + Al* → Cu4Al(s)", "times": "1/2", "reaction_energy_eV": {"rev-vdW-DF2": -0.63, "r²SCAN+rVV10": -0.77, "optB88-vdW": -0.58, "RPBE": -0.64}}, {"step": "1/7 Cu4Al(s) + Al* → 4/7 CuAl2(s)", "times": "7/2", "reaction_energy_eV": {"rev-vdW-DF2": -0.27, "r²SCAN+rVV10": -0.35, "optB88-vdW": -0.21, "RPBE": -0.22}}]}, {"dose": "H2", "sum": "4 H2(g) + 8 I* → 8 HI(g)", "steps": [{"step": "H2(g) → H2*", "times": "4", "rev-vdW-DF2": [-0.05, 0.0, 5.8, 5.7, 5.7], "r²SCAN+rVV10": [-0.05, 0.0, 5.8, 5.7, 5.7], "optB88-vdW": [-0.06, 0.0, 5.8, 5.7, 5.7], "RPBE": [0.01, 0.01, 5.8, 5.7, 5.7]}, {"step": "H2* → 2 H*", "times": "4", "rev-vdW-DF2": [-0.13, 0.63, 3.9, 4.9, 5.5], "r²SCAN+rVV10": [-0.1, 0.56, 4.7, 5.5, 6.0], "optB88-vdW": [-0.22, 0.68, 3.5, 4.5, 5.2], "RPBE": [-0.07, 0.73, 2.8, 4.0, 4.7], "bonds_at_the_saddle": "H–H 1.10 Å", "log10_prefactor": 10.4}, {"step": "H* + I* → HI*", "times": "8", "rev-vdW-DF2": [1.47, 1.53, -2.6, 0.1, 2.0], "r²SCAN+rVV10": [1.65, 1.68, -4.3, -1.3, 0.9], "optB88-vdW": [1.53, 1.6, -3.4, -0.5, 1.5], "RPBE": [1.38, 1.52, -2.6, 0.1, 2.1], "bonds_at_the_saddle": "I–H 1.79 Å", "log10_prefactor": 13.5}, {"step": "HI* → HI(g)", "times": "8", "rev-vdW-DF2": [0.33, 0.33, 11.4, 11.9, 12.2], "r²SCAN+rVV10": [0.31, 0.31, 11.7, 12.1, 12.4], "optB88-vdW": [11.1, 11.6, 12.0], "RPBE": [0.0, 0.0, 13.0, 13.1, 13.1], "log10_prefactor": 14.8}]}]}, "competing_reactions": {"fastest_steps_of_each_reactant_and_ligand": {"Cu(hfac)2*": [{"step": "Cu(hfac)2* → Cu(hfac)* + hfac*, with no saddle by assumption", "values": "as above"}, {"step": "Cu(hfac)2* → Cu(hfac)* + hfac*", "rev-vdW-DF2": [-1.25, 8.5, 9.1, 9.6], "r²SCAN+rVV10": [-0.97, 0.54, 6.5, 7.5, 8.2], "optB88-vdW": [-1.3, 0.29, 9.2, 9.7, 10.1], "RPBE": [-1.08, 0.29, 9.2, 9.7, 10.1], "bonds_at_the_saddle": "Cu–O 2.83 Å", "log10_prefactor": 12.2}, {"step": "Cu(hfac)2* + H* → Cu(hfac)* + Hhfac*", "rev-vdW-DF2": [-0.64, 1.21, 0.0, 2.2, 3.8], "r²SCAN+rVV10": [-0.55, 1.15, 0.6, 2.7, 4.2], "optB88-vdW": [-0.54, 1.36, -1.6, 0.8, 2.6], "RPBE": [-0.51, 1.25, -0.4, 1.8, 3.4], "bonds_at_the_saddle": "Cu–O 2.63 Å, O–H 1.22 Å", "log10_prefactor": 12.8}, {"step": "Cu(hfac)2* → Cu(hfac)2(g)", "rev-vdW-DF2": [6.16, 6.16, -45.8, -34.4, -26.3], "r²SCAN+rVV10": [6.5, 6.5, -49.5, -37.4, -28.9], "optB88-vdW": [6.59, 6.59, -50.5, -38.2, -29.6], "RPBE": [3.28, 3.28, -15.1, -9.0, -4.8], "log10_prefactor": 19.8}], "AlI3*": [{"step": "AlI3* → AlI2* + I*", "values": "as above"}, {"step": "AlI3* → AlI3(g)", "rev-vdW-DF2": [2.18, 2.18, -5.3, -1.5, 1.2], "r²SCAN+rVV10": [2.13, 2.13, -4.9, -1.1, 1.5], "optB88-vdW": [2.28, 2.28, -6.4, -2.3, 0.4], "RPBE": [1.3, 1.3, 4.1, 6.3, 7.8], "log10_prefactor": 17.7}], "H2*": [{"step": "H2* → H2(g)", "rev-vdW-DF2": [0.05, 0.05, 11.3, 11.2, 11.2], "r²SCAN+rVV10": [0.05, 0.05, 11.3, 11.3, 11.2], "optB88-vdW": [0.06, 0.06, 11.2, 11.1, 11.1], "RPBE": [-0.01, 0.0, 12.0, 11.8, 11.6], "log10_prefactor": 11.7}, {"step": "H2* → 2 H*", "values": "as above"}], "hfac*": [{"step": "hfac* → CF3CCHC(CF3)O* + O*", "rev-vdW-DF2": [-1.23, 0.22, 10.9, 11.3, 11.6], "r²SCAN+rVV10": [-1.44, 0.23, 10.7, 11.1, 11.5], "optB88-vdW": [-1.3, 0.18, 11.3, 11.6, 11.9], "RPBE": [-1.35, 0.21, 11.0, 11.4, 11.6], "bonds_at_the_saddle": "C–O 1.89 Å", "log10_prefactor": 13.2}, {"step": "hfac* → CF2C(O)CHC(CF3)O* + F*", "rev-vdW-DF2": [-1.74, 0.4, 9.0, 9.8, 10.4], "r²SCAN+rVV10": [-1.78, 0.28, 10.4, 10.9, 11.3], "optB88-vdW": [-1.8, 0.46, 8.4, 9.3, 10.0], "RPBE": [-1.77, 0.38, 9.3, 10.0, 10.6], "bonds_at_the_saddle": "C–F 1.66 Å", "log10_prefactor": 13.3}, {"step": "hfac* → CF3C(O)CC(CF3)O* + H*", "rev-vdW-DF2": [0.95, 2.13, -8.1, -4.3, -1.7], "r²SCAN+rVV10": [0.96, 2.1, -7.8, -4.1, -1.5], "optB88-vdW": [0.93, 2.2, -8.9, -5.0, -2.3], "RPBE": [0.8, 2.04, -7.2, -3.6, -1.1], "bonds_at_the_saddle": "C–H 1.75 Å", "log10_prefactor": 14.4}]}, "the_precursor_alone": {"about": "One dose and purge of the precursor on the clean face at 400 °C, in rev-vdW-DF2's simulation.", "gases_given_off_less_taken_up_per_nm2": {"Cu(hfac)2(g)": -1.6, "CF2CCHCCF(g)": 0.08, "H2(g)": 0.0071}, "left_on_each_nm2": {"F*": 7.8, "O*": 2.7, "Al(hfac)*": 2.0, "Al*": 1.6, "CCCHCC*": 1.2, "Cu*": 0.079}, "one_of_its_routes": "3 CuAl2(s) + Cu(hfac)2(g) → 4 CuAl(s) + 2 Al(hfac)*", "steps": [{"step": "Cu(hfac)2(g) → Cu(hfac)2*", "values": "as above"}, {"step": "Cu(hfac)2* → Cu(hfac)* + hfac*, with no saddle by assumption", "values": "as above"}, {"step": "Cu(hfac)* → Cu* + hfac*", "values": "as above"}, {"step": "Cu* → Cu(s)", "values": "as above"}, {"step": "CuAl2(s) → CuAl(s) + Al*", "times": "3", "reaction_energy_eV": {"rev-vdW-DF2": 0.12, "r²SCAN+rVV10": 0.16, "optB88-vdW": 0.06, "RPBE": 0.08}}, {"step": "Al* + hfac* → Al(hfac)*", "times": "2", "values": "as above"}, {"step": "Cu(s) + Al* → CuAl(s)", "reaction_energy_eV": {"rev-vdW-DF2": -0.51, "r²SCAN+rVV10": -0.64, "optB88-vdW": -0.46, "RPBE": -0.46}}]}, "by_thermodynamics": {"about": "Each reactant's most favourable overall reaction by itself or with the film, whatever its rate, among the calculated solids and this network's gases, by rev-vdW-DF2's free energy at 300 °C.", "Cu(hfac)2": {"reaction": "21 CuAl2(s) + Cu(hfac)2(g) → 4/3 Al2O3(s) + 10/3 Al4C3(s) + 4 AlF3(s) + 22 CuAl(s) + H2(g)", "electronic energy, and free energy at 200, 300 and 400 °C with each gas at 1 bar, in eV": {"rev-vdW-DF2": [-52.07, -50.04, -49.5, -48.96], "r²SCAN+rVV10": [-57.48, -55.45, -54.91, -54.37], "optB88-vdW": [-56.62, -54.59, -54.05, -53.5], "RPBE": [-42.8, -40.77, -40.23, -39.68]}, "agreement": "The functionals agree on the sign at 300 °C, where they differ by up to 14.68 eV, or 30% of its mean size."}, "AlI3": "none", "H2": "none"}, "decomposition_in_the_gas": {"method": "Single points in Gaussian bases in our DFT code, on PBE0-D3(BJ) structures, for the single steps that a search with the learned potential OrbMol-v2 found likeliest. Saddles have transition-state theory's rates, and bonds that break without one a ceiling, from rejoining at every collision. The rates are for 10 Pa of the vapour in 100 Pa of N2, and are forward ones alone, so less is lost where the products rejoin. Surfaces, chains and routes of several steps aren't counted, and can be far faster. Against 5 measured rates of silanes' and aluminium alkyls' eliminations at high pressure, the rates were off by a mean factor of 18.1 in ωB97M-V, 19.8 in PBE0-D3(BJ) and 86.0 in r²SCAN-D4. As free-energy barriers, in ωB97M-V, 8 differences between them of over 0.2 eV (0.68 on average) were 29% off, and 100% had the right sign. So ωB97M-V missed our pass mark (tenfold, with differences under 50% off and 85% right in sign). No transition metal's rate was checked, nor the slowing at low pressure. These rates aren't in the simulation.", "Cu(hfac)2": {"fastest_at_400_°C": "Cu(hfac)2 → Cu(hfac) + hfac", "log10 of a ceiling on the calculated channels' forward rate per second at 200, 300 and 400 °C": {"ωB97M-V": [-12.0, -6.1, -2.0], "PBE0-D3(BJ)": [-12.3, -6.5, -2.4], "r²SCAN-D4": [-9.9, -5.6, -2.3], "ωB97M(2)": [-8.6, -3.4, 0.3]}}, "AlI3": {"fastest_at_400_°C": "AlI3 → AlI2 + I", "log10 of a ceiling on the calculated channels' forward rate per second at 200, 300 and 400 °C": {"ωB97M-V": [-21.0, -15.3, -11.3], "PBE0-D3(BJ)": [-20.9, -15.2, -11.2], "r²SCAN-D4": [-20.4, -14.8, -10.9], "ωB97M(2)": [-22.0, -16.1, -12.0], "CCSD(T)": [-21.9, -16.1, -12.0]}, "notes_on_the_results": {"doubts": ["The splitting of Al2I6 isn't counted as decomposition. In ωB97M-V, 14.1% of the formula units in 10 Pa are single AlI3 at 100 °C, and 100% at 400 °C. The total lacks their reactions with each other, and the oligomers' own channels."]}}, "H2": {"fastest_at_400_°C": "H2 → 2 H", "log10 of a ceiling on the calculated channels' forward rate per second at 200, 300 and 400 °C": {"ωB97M-V": [-39.8, -31.6, -25.8], "PBE0-D3(BJ)": [-38.0, -30.1, -24.5], "r²SCAN-D4": [-39.4, -31.3, -25.6], "ωB97M(2)": [-39.8, -31.6, -25.8], "CCSD(T)": [-40.2, -31.9, -26.1]}}}}, "simulated_growth": {"about": "Simulated every 25 °C. Growth is the metal's atoms a nm² in the last cycle, and counts from 0.15. It's unlimited, as in chemical vapour deposition, if it's over 30 or if a dose of the precursor by itself still deposits over a quarter as much after 200 to 1,900 s of it, on the shared steps, which lack any traps or routes that this cycle's add. That deposit may then still be changing, by tenfold or more. What one reactant deposits otherwise is named at about that share, and etching is a net loss of the metal. Such rates assume an endless supply of gas. Self-limited growth needn't be saturated, since the cycle may clear the residues that stop a reactant by itself. A window is where growth is self-limited, the metal's share of the deposit is within 9 at.% of the film's, the precursor doesn't go on depositing with its residues, and no foreign solid is named. One is named only if it's favoured at the end of every dose (in unlimited growth, of the precursor's), among the elements and the incomplete set of compounds, nearly all binary, that were calculated. The face also has to hold over one atom a nm² of each of its foreign elements, even if only in whole ligands, so a solid may be favoured within a window too. Of several, the one that gains most for each of its atoms is named, though another may be more stable. All four functionals put every checked deposition from a halide, a carbonyl or RuO4 too far uphill, by about half of its enthalpy's mean size, so a lack of growth, or etching, may be false even where they agree.", "doubt": "As the precursor lands, a ligand already lets go of much of its hold on the metal, so its binding includes that, and its first barriers aren't those of the whole molecule. Whether a search finds such a form is partly chance, and can make similar precursors' binding differ by over 2 eV. The precursor's carbon has no sink in the model's main runs, so any that stays shuts the face, and limits the growth by assumption. A lack of deposition by the precursor alone, or a window's upper end, is therefore no sign that it's stable. In the other limit, if its carbon can also become graphite with no barrier, which may be too easy, the precursor alone still stops up to 650 °C in rev-vdW-DF2. Other residues, or fragments that don't reach bare C, can still shut the face, so that is no sign of stability either. Up to 400 °C the film is etched as CuI in only some functionals (350 to 400 °C in RPBE), so that may be their error. At 350 °C that gas's vapour pressure is about 1e-5 Pa in rev-vdW-DF2, 1e-9 Pa in r²SCAN+rVV10, 1e-6 Pa in optB88-vdW and 1e2 Pa in RPBE. Near or below the simulated amounts of Cu*, F* and O*, DFT's layers rebuild the face or react, so their saturation is unsure, and a real face may go on reacting.", "rev-vdW-DF2": {"outcomes": {"50 to 100 °C": "no growth of CuAl2, with solid Al2O3 favoured", "125 to 175 °C": "no growth of CuAl2, with solid C favoured", "200 to 350 °C": "no growth of CuAl2, with solid Al2O3 favoured", "375 °C": "no growth of CuAl2, with solid AlF3 favoured", "400 to 450 °C": "no growth of CuAl2", "475 to 525 °C": "etching", "550 to 650 °C": "etching; a dose converts or removes nearly all of the main solid within reach, so the amounts may depend on that assumed depth"}, "°C": [100, 150, 200, 250, 300, 350, 400], "Cu in a cycle": [0, 0, 0, 0, -0.013, 0, 0.0083], "Al in a cycle": [0, 0, 0, -0.0076, -0.031, -0.045, 0], "Cu from the precursor alone, with no sink for its carbon": [0, 0, 0, 0, 0, 0, 0], "Cu from the precursor alone, if its residues can form solids, and its carbon graphite, with no barrier": [0, 0, 0, 0, 0, 0, 0], "still_changing_in_the_last_cycle": "125, 300 to 350 and 425 to 450 °C", "earlier_cycles_that_did_grow_where_the_last_doesn't,_if_ten_or_more": {"125 °C": 16, "150 °C": 10}, "C left in broken ligands by its first dose": [7.4, 5.6, 5.5, 5.5, 5.6, 5.9, 6.3], "at_400_°C_where_the_cycles_give_no_growth": {"left_on_each_nm2": {"O*": 9.5, "Cu*": 7.0, "F*": 5.9, "I*": 5.0}, "most_limiting_step": "The face is still slowly filling with O, of which the doses remove less than they bring."}}, "r²SCAN+rVV10": {"outcomes": {"50 to 150 °C": "no growth of CuAl2, with solid Al2O3 favoured", "175 to 225 °C": "no growth of CuAl2, with solid C favoured", "250 to 650 °C": "no growth of CuAl2, with solid Al2O3 favoured"}, "°C": [100, 150, 200, 250, 300, 350, 400], "Cu in a cycle": [0, 0, 0, 0, 0, 0, 0], "Al in a cycle": [0, 0, 0, 0, 0, 0, 0], "Cu from the precursor alone, with no sink for its carbon": [0, 0, 0, 0, 0, 0, 0], "Cu from the precursor alone, if its residues can form solids, and its carbon graphite, with no barrier": [0, 0, 0, 0, 0, 0, 0], "still_changing_in_the_last_cycle": "500 to 550 °C", "C left in broken ligands by its first dose": [5.6, 5.3, 5.5, 5.6, 5.8, 6.2, 6.4], "at_400_°C_where_the_cycles_give_no_growth": {"left_on_each_nm2": {"F*": 10, "I*": 5.2, "O*": 4.6, "Cu*": 0.91}, "most_limiting_step": "None was confirmed. Making H* + I* → HI* ten times faster both ways raises the growth a few cycles later from 0.003 to 0.022, the most of 3 tried that pile up no residue, but that gain fades. Over the last 20 of 200 more cycles the mean growth is 0.0046 with that haste, and 0.0031 without. No other step was followed so long."}}, "optB88-vdW": {"outcomes": {"50 to 75 °C": "no growth of CuAl2, with solid Al2O3 favoured", "100 to 175 °C": "no growth of CuAl2, with solid C favoured", "200 to 275 °C": "no growth of CuAl2, with solid Al2O3 favoured", "300 °C": "no growth of CuAl2, with solid AlF3 favoured", "325 to 450 °C": "no growth of CuAl2", "475 to 500 °C": "etching", "525 to 650 °C": "etching; a dose converts or removes nearly all of the main solid within reach, so the amounts may depend on that assumed depth"}, "°C": [100, 150, 200, 250, 300, 350, 400], "Cu in a cycle": [0, 0, 0, -0.0078, -0.008, 0, 0], "Al in a cycle": [-0.012, -0.0052, 0, -0.026, -0.056, 0, -0.0066], "Cu from the precursor alone, with no sink for its carbon": [0, 0, 0, 0, 0, 0, 0], "Cu from the precursor alone, if its residues can form solids, and its carbon graphite, with no barrier": [0, 0, 0, 0, 0, 0, 0], "still_changing_in_the_last_cycle": "275 to 325 °C", "where_the_film_loses_almost_only_Al,_which_can't_last": "125 to 150 °C", "earlier_cycles_that_did_grow_where_the_last_doesn't,_if_ten_or_more": {"100 °C": 10, "125 °C": 11}, "C left in broken ligands by its first dose": [6.2, 5.4, 5.5, 5.6, 5.8, 6.2, 6.4], "at_400_°C_where_the_cycles_give_no_growth": {"left_on_each_nm2": {"F*": 10, "Cu*": 9.1, "I*": 5.2, "O*": 4.6}}}, "RPBE": {"outcomes": {"50 to 200 °C": "no growth of CuAl2, with solid C favoured", "225 to 325 °C": "no growth of CuAl2, with solid AlF3 favoured", "350 °C": "etching, with solid AlF3 favoured", "375 °C": "etching, with solid AlF3 favoured; a dose converts or removes nearly all of the main solid within reach, so the amounts may depend on that assumed depth", "400 to 650 °C": "etching; a dose converts or removes nearly all of the main solid within reach, so the amounts may depend on that assumed depth"}, "°C": [100, 150, 200, 250, 300, 350, 400], "Cu in a cycle": [0, 0, -0.018, -0.017, -0.028, -0.48, -5.0], "Al in a cycle": [0, -0.01, -0.038, -0.056, -0.056, -0.97, -10], "Cu from the precursor alone, with no sink for its carbon": [0, 0, 0, 0, 0, 0, 0], "Cu from the precursor alone, if its residues can form solids, and its carbon graphite, with no barrier": [0, 0, 0, 0, 0, 0, 0], "still_changing_in_the_last_cycle": "150 and 200 to 275 °C", "where_the_film_loses_almost_only_Al,_which_can't_last": "125 and 175 °C", "C left in broken ligands by its first dose": [7.3, 5.4, 4.9, 4.9, 5.0, 5.4, 5.8], "at_325_°C_where_the_cycles_give_no_growth": {"left_on_each_nm2": {"Cu*": 11, "F*": 8.6, "O*": 3.9, "CuI*": 0.81}}}, "rev-vdW-DF2, if every adsorbate crowds every other": {"50 °C": "no growth of CuAl2, with solid Al2O3 favoured", "75 to 350 °C": "no growth of CuAl2, with solid C favoured", "375 to 625 °C": "no growth of CuAl2, with solid Al2O3 favoured", "650 °C": "self-limited growth, off the film's composition, with solid Al2O3 favoured"}, "rev-vdW-DF2, if a metal atom can join or leave the film with one halogen, as at a kink": {"50 to 100 °C": "no growth of CuAl2, with solid Al2O3 favoured", "125 to 175 °C": "no growth of CuAl2, with solid C favoured", "200 to 350 °C": "no growth of CuAl2, with solid Al2O3 favoured", "375 °C": "no growth of CuAl2, with solid AlF3 favoured", "400 to 450 °C": "no growth of CuAl2", "475 to 525 °C": "etching", "550 to 650 °C": "etching; a dose converts or removes nearly all of the main solid within reach, so the amounts may depend on that assumed depth"}}, "one_simulated_cycle": {"about": "Cycle 100 of rev-vdW-DF2's simulation at 400 °C, on each nm². Only the largest amounts are given.", "doses": [{"dose": "Cu(hfac)2", "gases_given_off_less_taken_up": {"Cu(hfac)2(g)": -0.011}, "left_after_its_purge": {"O*": 9.5, "Cu*": 7.0, "F*": 6.0, "I*": 5.0}, "change_in_solids": {}}, {"dose": "AlI3", "gases_given_off_less_taken_up": {"AlI3(g)": -0.98, "AlI(g)": 0.98, "I2(g)": 0.55, "I(g)": 0.078}, "left_after_its_purge": {"O*": 9.5, "Cu*": 7.0, "F*": 6.0, "I*": 5.8}, "change_in_solids": {"Cu(s)": 0.021}}, {"dose": "H2", "gases_given_off_less_taken_up": {"HI(g)": 0.77, "H2(g)": -0.51, "HF(g)": 0.16, "C2H2(g)": 0.035, "CH3CCH(g)": 0.0093}, "left_after_its_purge": {"O*": 9.5, "Cu*": 7.0, "F*": 5.9, "I*": 5.0}, "change_in_solids": {"Cu(s)": -0.024}}], "atoms_still_piling_up_in_each_cycle": {"O": 0.044}}, "simulated_window_up_to_400_°C": {"rev-vdW-DF2": "none", "r²SCAN+rVV10": "none", "optB88-vdW": "none", "RPBE": "none", "agreement": "No functional has one.", "rev-vdW-DF2, if every adsorbate crowds every other": "none", "rev-vdW-DF2, if the steps whose tops weren't found have no barrier": "none", "rev-vdW-DF2, if a metal atom can join or leave the film with one halogen, as at a kink": "none"}}